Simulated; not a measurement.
{"layers_of": "CH3CH(CH2)CH3", "formula": "C4H9", "series": "Only the coverage changes.", "abbreviations": {"CH3CH(CH2)CH3": "isobutyl, C4H9"}, "face": "RuAl(100)", "about": "Part of a network of reactions for the thermal atomic layer deposition of RuAl on itself. The slab was cut from the crystal at rev-vdW-DF2's lattice (a = 2.993 Å), and is 8.8 Å thick, with its lowest 57% of atoms held and Al outermost. In rev-vdW-DF2 it had the lowest surface energy of 8 endings of 5 low-index faces that aren't polar, each in its smallest cell, at chemical potentials midway between those of the film's equilibria with its two neighbouring solids. In rev-vdW-DF2's tests of this slab with Cl, CO and an adatom, a finer k-mesh than the energies' moved an energy of adsorption by up to 0.02 eV (0.9%), a wider cell (where the site was the same) by 0.02 eV (0.9%), and more held layers by 0.02 eV (1.2%), where the percentages are of those energies' mean size.", "method": "Plane-wave PAW DFT in our DFT code. rev-vdW-DF2 made the structures and vibrations, from starts that learned potentials proposed, and r²SCAN+rVV10, optB88-vdW and RPBE are single points on those structures. optB88-vdW is close kin to rev-vdW-DF2, so their agreement shows little. RPBE has no dispersion, so it binds large fragments too weakly, to the slab and to each other. A star marks what is adsorbed. Energies are electronic, with no zero-point energy unless they say so. PET-MAD ran with D3 dispersion. The slab is Al48Ru36, with its lowest 48 atoms held, in a cell of 1.07 nm² by 27.5 Å, with a dipole correction. Its k-mesh is 2×2 shifted for structures and 3×3 for energies, which are extrapolated from a Gaussian smearing of 0.2 eV. Each energy had a search for lower electronic states. rev-vdW-DF2's also tested for a magnet, and the other methods have spin only where it found one. Each layer is the lowest that was found with every copy whole and touching the slab, and with no atom of the slab over about 1.8 Å from its site. It has to repeat with the cell, so an order that doesn't fit is missed. Copies may not come within bonding distance, of about 1.25 single bonds, except by metal, Si or B atoms, or as bare P. Nothing here tests a layer against breaking up, or against a compound of the film.", "known_errors": ["Against 9 binding energies of H, O and small molecules on Ru, Rh and Ir, derived from measurements, the mean absolute error was 0.33 eV (29% of the mean size) in rev-vdW-DF2, 0.49 (43%) in r²SCAN+rVV10, 0.33 (29%) in optB88-vdW and 0.29 (25%) in RPBE. In rev-vdW-DF2, all of them were too strong. RPBE's error is mostly that of NH₃ and two alkanes, which it binds too weakly or not at all. In rev-vdW-DF2, 7 differences between them of over 0.2 eV (0.61 on average) were 25% off, and 100% had the right sign. So rev-vdW-DF2 missed our pass mark (0.2 eV and 25%, with differences under 50% off and 85% right in sign). Trends between faces are barely tested. No measured case had a halogen, a precursor or a large ligand, or was on Mo or a compound.", "Against the 7 densest layers seen in vacuum on Ru and Rh, the mean absolute error was 0.10 of a layer (17% of the mean size) in rev-vdW-DF2, 0.14 (23%) in r²SCAN+rVV10, 0.10 (17%) in optB88-vdW and 0.08 (14%) in RPBE. Ours end where one more molecule binds by under 30 kT, partly at assumed temperatures, and Cl's and Br's were 56% and 31% too dense in rev-vdW-DF2, though slow sticking may limit the measured ones. Against 2 measured falls of binding with coverage on Ru, the mean absolute error was 0.18 eV (41% of the mean size) in rev-vdW-DF2, 0.15 (34%) in r²SCAN+rVV10, 0.18 (40%) in optB88-vdW and 0.07 (16%) in RPBE. So rev-vdW-DF2 met our pass mark (20% in the layers, and 0.2 eV and 50% in the falls). No measured case was of a large ligand, or on Mo or a compound.", "For 42 random fragments and faces, a search twice as long from another seed differed by 0.010 eV a copy on average over 216 counts (4% of their mean change with coverage), and 0.24 at worst, where no atom of the slab had moved by over 0.8 Å. Where one had, it was 0.037 eV a copy on average over 69 counts (11% of their mean change with coverage), and 0.23 at worst.", "In 54 random cases with no spin in the narrower cells, VASP's r²SCAN+rVV10 gave the changes in a copy's mean energy with coverage within 0.011 eV of this program's on average (2.4% of their mean size), and 0.05 eV at worst."], "search": "At each count the learned potential PET-MAD began 48 to 96 relaxations, of ordered and random arrangements and of changes to the lowest. Another learned potential also ranked the lowest, with short anneals. DFT relaxed up to 5 of each count, and a lower one may exist.", "reaction": "4 CH4(g) → CH3CH(CH2)CH3* + 3.5 H2(g)", "how_to_read": "A further copy's energy is the mean for those added since the row before. Structures have z from the clean slab's highest atom, and leave out H. Distances between copies leave out H.", "clean_face_in_rev-vdW-DF2": {"sides_Å": [[10.79, 0.0], [-4.15, 9.96]], "repeats_of_its_smallest_cell": 12, "work_function_eV": 3.36, "highest_atoms_Å": "Ru 2.91 7.06 -1.26; Ru 5.40 5.40 -1.26; Ru 7.89 3.74 -1.26; Ru -1.25 6.23 -1.26; Ru 1.25 4.57 -1.26; Ru 3.74 2.91 -1.26; Ru 6.23 1.25 -1.26; Ru 4.57 9.55 -1.26; Ru -0.42 2.08 -1.26; Ru 2.08 0.42 -1.26; Ru 0.42 8.72 -1.26; Ru 7.06 7.89 -1.26; Al 2.49 9.13 0.00; Al 4.98 7.47 0.00; Al 7.47 5.81 0.00; Al -1.66 8.30 0.00; Al 0.83 6.64 0.00; Al 3.32 4.98 0.00; Al 5.81 3.32 0.00; Al 8.30 1.66 0.00; Al -0.83 4.15 0.00; Al 1.66 2.49 0.00; Al 4.15 0.83 0.00; Al 0.00 0.00 0.00"}, "layers": [{"copies": 1, "per_nm²": 0.9, "each_further_copy_eV": {"rev-vdW-DF2": 1.83, "r²SCAN+rVV10": 2.22, "optB88-vdW": 1.73, "RPBE": 2.91, "range": "1.18 eV, 54% of their mean size (0.49 eV without RPBE)", "signs": "agree"}, "in_rev-vdW-DF2": {"copies_by_their_bonds": {"C to 1 Al": 1}, "bonds_to_the_slab_Å": {"C–Al": "2.04"}, "mean_bader_charge_e": -0.84, "work_function_eV": 3.54, "largest_move_of_a_slab_atom_Å": 0.29, "structure_Å": "C 0.01 10.98 2.32; C 0.95 12.03 2.91; C 0.27 12.95 3.93; C 2.24 11.43 3.46"}}, {"copies": 2, "per_nm²": 1.9, "each_further_copy_eV": {"rev-vdW-DF2": 1.76, "r²SCAN+rVV10": 2.15, "optB88-vdW": 1.63, "RPBE": 2.94, "range": "1.31 eV, 62% of their mean size (0.52 eV without RPBE)", "signs": "agree"}, "mean_of_all_copies_eV": {"rev-vdW-DF2": 1.8, "r²SCAN+rVV10": 2.18, "optB88-vdW": 1.68, "RPBE": 2.92}, "in_rev-vdW-DF2": {"copies_by_their_bonds": {"C to 1 Al": 2}, "bonds_to_the_slab_Å": {"C–Al": "2.03"}, "to_the_nearest_other_copy_Å": "4.54", "mean_bader_charge_e": -0.83, "work_function_eV": 3.64, "largest_move_of_a_slab_atom_Å": 0.29, "structure_Å": "C 8.12 1.69 2.32; C 7.03 2.61 2.89; C 6.10 1.92 3.88; C 7.61 3.90 3.46; C 3.15 5.00 2.32; C 2.07 5.91 2.90; C 1.15 5.20 3.89; C 2.64 7.20 3.48"}}, {"copies": 3, "per_nm²": 2.8, "each_further_copy_eV": {"rev-vdW-DF2": 1.66, "r²SCAN+rVV10": 2.03, "optB88-vdW": 1.5, "RPBE": 2.97, "range": "1.47 eV, 72% of their mean size (0.53 eV without RPBE)", "signs": "agree"}, "mean_of_all_copies_eV": {"rev-vdW-DF2": 1.75, "r²SCAN+rVV10": 2.13, "optB88-vdW": 1.62, "RPBE": 2.94}, "in_rev-vdW-DF2": {"copies_by_their_bonds": {"C to 1 Al": 3}, "bonds_to_the_slab_Å": {"C–Al": "2.04"}, "to_the_nearest_other_copy_Å": "4.28 to 4.32", "mean_bader_charge_e": -0.82, "work_function_eV": 3.69, "largest_move_of_a_slab_atom_Å": 0.28, "structure_Å": "C 3.22 5.14 2.31; C 1.96 5.80 2.88; C 0.98 4.78 3.46; C 2.25 6.93 3.87; C -1.84 8.33 2.31; C -2.94 9.25 2.88; C -3.89 8.53 3.84; C -2.37 10.53 3.48; C 8.12 1.70 2.31; C 7.01 2.59 2.87; C 7.54 3.89 3.48; C 6.06 1.86 3.83"}}, {"copies": 4, "per_nm²": 3.7, "each_further_copy_eV": {"rev-vdW-DF2": 1.86, "r²SCAN+rVV10": 2.24, "optB88-vdW": 1.65, "RPBE": 3.5, "range": "1.85 eV, 80% of their mean size (0.59 eV without RPBE)", "signs": "agree"}, "mean_of_all_copies_eV": {"rev-vdW-DF2": 1.78, "r²SCAN+rVV10": 2.16, "optB88-vdW": 1.63, "RPBE": 3.08}, "in_rev-vdW-DF2": {"copies_by_their_bonds": {"C to 1 Al": 4}, "bonds_to_the_slab_Å": {"C–Al": "2.02"}, "to_the_nearest_other_copy_Å": "3.93", "mean_bader_charge_e": -0.78, "work_function_eV": 4.02, "largest_move_of_a_slab_atom_Å": 0.29, "structure_Å": "C 2.37 9.01 2.30; C 3.67 8.84 3.11; C 3.43 8.17 4.47; C 4.37 10.18 3.30; C -0.95 4.03 2.30; C 0.35 3.86 3.11; C 0.11 3.20 4.47; C 1.05 5.20 3.30; C 5.74 3.16 2.30; C 5.08 4.29 3.10; C 4.55 3.81 4.46; C 6.04 5.46 3.31; C -1.73 8.14 2.30; C -2.39 9.27 3.10; C -2.92 8.80 4.46; C -1.44 10.45 3.31"}}, {"copies": 5, "per_nm²": 4.7, "each_further_copy_eV": {"rev-vdW-DF2": 3.2, "r²SCAN+rVV10": 3.41, "optB88-vdW": 3.01, "RPBE": 5.56, "range": "2.55 eV, 67% of their mean size (0.40 eV without RPBE)", "signs": "agree"}, "mean_of_all_copies_eV": {"rev-vdW-DF2": 2.06, "r²SCAN+rVV10": 2.41, "optB88-vdW": 1.91, "RPBE": 3.57}, "in_rev-vdW-DF2": {"copies_by_their_bonds": {"C to 1 Al": 5}, "bonds_to_the_slab_Å": {"C–Al": "2.02 to 2.03"}, "to_the_nearest_other_copy_Å": "3.28 to 3.32", "mean_bader_charge_e": -0.76, "work_function_eV": 4.29, "largest_move_of_a_slab_atom_Å": 0.37, "structure_Å": "C 4.15 0.53 2.33; C 4.71 1.58 3.31; C 4.08 1.48 4.71; C 6.22 1.43 3.45; C 1.68 2.82 2.37; C 0.53 3.40 3.21; C 0.99 3.75 4.64; C -0.66 2.45 3.35; C 7.91 5.79 2.27; C 7.30 4.81 3.27; C 7.96 4.93 4.65; C 5.79 4.99 3.43; C 7.03 9.49 2.24; C 6.07 8.72 3.16; C 6.69 8.51 4.54; C 4.69 9.35 3.32; C 0.56 6.94 2.25; C 1.70 7.44 3.14; C 1.21 7.67 4.57; C 2.88 6.47 3.14"}}, {"copies": 6, "per_nm²": 5.6, "each_further_copy_eV": {"rev-vdW-DF2": 4.54, "r²SCAN+rVV10": 4.77, "optB88-vdW": 4.42, "RPBE": 7.03, "range": "2.61 eV, 50% of their mean size (0.35 eV without RPBE)", "signs": "agree"}, "mean_of_all_copies_eV": {"rev-vdW-DF2": 2.48, "r²SCAN+rVV10": 2.8, "optB88-vdW": 2.32, "RPBE": 4.15}, "in_rev-vdW-DF2": {"copies_by_their_bonds": {"C to 1 Al": 6}, "bonds_to_the_slab_Å": {"C–Al": "2.00 to 2.06"}, "to_the_nearest_other_copy_Å": "3.05 to 3.22", "mean_bader_charge_e": -0.75, "work_function_eV": 4.22, "largest_move_of_a_slab_atom_Å": 0.48, "structure_Å": "C 7.62 1.52 2.36; C 8.24 1.17 3.72; C 7.46 1.72 4.92; C 8.30 -0.35 3.87; C 4.26 1.13 2.29; C 3.25 1.78 3.25; C 3.81 1.91 4.68; C 2.72 3.11 2.72; C 7.33 5.99 2.26; C 6.70 5.17 3.38; C 6.49 5.97 4.67; C 5.37 4.59 2.96; C -3.89 10.24 2.27; C -3.51 9.23 3.37; C -3.48 9.73 4.83; C -2.16 8.63 3.07; C 0.54 7.12 2.17; C 1.63 7.61 3.12; C 1.08 8.03 4.49; C 2.75 6.61 3.32; C -0.84 3.78 2.48; C -0.15 4.26 3.79; C -1.03 5.15 4.68; C 0.30 3.12 4.71"}}, {"copies": 7, "per_nm²": 6.5, "each_further_copy_eV": {"rev-vdW-DF2": 6.31, "r²SCAN+rVV10": 6.51, "optB88-vdW": 6.27, "RPBE": 9.18, "range": "2.91 eV, 41% of their mean size (0.24 eV without RPBE)", "signs": "agree"}, "mean_of_all_copies_eV": {"rev-vdW-DF2": 3.02, "r²SCAN+rVV10": 3.33, "optB88-vdW": 2.89, "RPBE": 4.87}, "in_rev-vdW-DF2": {"copies_by_their_bonds": {"C to 1 Al": 6, "C to 1 Al (×2); H to 1 Al": 1}, "bonds_to_the_slab_Å": {"C–Al": "2.00 to 2.51", "H–Al": "1.98"}, "to_the_nearest_other_copy_Å": "3.04 to 3.15", "mean_bader_charge_e": -0.75, "work_function_eV": 4.15, "largest_move_of_a_slab_atom_Å": 0.5, "structure_Å": "C 2.64 2.03 2.37; C 2.05 2.03 3.82; C 2.40 3.18 4.76; C 2.29 0.76 4.65; C 6.13 3.61 2.37; C 5.59 3.28 3.79; C 6.29 4.00 4.96; C 5.50 1.82 4.18; C 0.58 7.02 2.13; C 0.61 8.41 2.80; C 0.65 8.41 4.35; C 1.81 9.21 2.33; C -2.47 8.44 2.08; C -2.39 7.40 3.20; C -3.00 7.61 4.61; C -2.90 6.13 2.57; C -0.40 3.87 2.57; C -1.01 4.17 3.99; C -1.12 3.01 4.99; C -0.30 5.27 4.79; C 3.25 5.25 2.32; C 3.57 6.45 3.23; C 3.40 6.21 4.75; C 4.99 6.89 3.05; C 8.19 1.33 2.30; C 8.80 0.13 3.01; C 10.29 0.33 3.10; C 8.36 -0.18 4.48"}}, {"copies": 8, "per_nm²": 7.4, "each_further_copy_eV": {"rev-vdW-DF2": 9.97, "r²SCAN+rVV10": 10.28, "optB88-vdW": 10.05, "RPBE": 13.22, "range": "3.25 eV, 30% of their mean size (0.31 eV without RPBE)", "signs": "agree"}, "mean_of_all_copies_eV": {"rev-vdW-DF2": 3.89, "r²SCAN+rVV10": 4.2, "optB88-vdW": 3.78, "RPBE": 5.91}, "in_rev-vdW-DF2": {"copies_by_their_bonds": {"C to 1 Al": 6, "C to 1 Al (×2); H to 1 Al": 2}, "bonds_to_the_slab_Å": {"C–Al": "1.99 to 2.50", "H–Al": "2.00"}, "to_the_nearest_other_copy_Å": "2.79 to 2.92", "mean_bader_charge_e": -0.74, "work_function_eV": 4.25, "largest_move_of_a_slab_atom_Å": 0.55, "structure_Å": "C 4.28 0.26 2.01; C 5.43 0.26 3.01; C 5.38 -0.23 4.49; C 6.60 -0.42 2.35; C 5.33 3.34 2.33; C 6.37 3.20 3.47; C 6.00 2.86 4.94; C 7.51 2.33 2.98; C -3.19 5.24 2.01; C -2.04 5.24 3.01; C -2.09 4.75 4.49; C -0.87 4.56 2.35; C -2.14 8.32 2.33; C -1.10 8.18 3.47; C -1.47 7.84 4.94; C 0.04 7.31 2.98; C 2.52 5.71 2.47; C 2.29 5.15 3.94; C 1.56 5.93 5.09; C 3.43 4.45 4.66; C 5.19 7.63 2.34; C 4.91 6.88 3.67; C 3.96 7.57 4.66; C 6.13 6.48 4.51; C 5.84 10.69 2.47; C 5.61 10.13 3.94; C 4.88 10.91 5.09; C 6.75 9.43 4.66; C 1.87 2.65 2.34; C 1.59 1.90 3.67; C 0.64 2.59 4.66; C 2.81 1.50 4.51"}}, {"copies": 9, "per_nm²": 8.4, "each_further_copy_eV": {"rev-vdW-DF2": 14.21, "r²SCAN+rVV10": 14.41, "optB88-vdW": 14.48, "RPBE": 17.07, "range": "2.86 eV, 19% of their mean size (0.27 eV without RPBE)", "signs": "agree"}, "mean_of_all_copies_eV": {"rev-vdW-DF2": 5.04, "r²SCAN+rVV10": 5.33, "optB88-vdW": 4.97, "RPBE": 7.15}, "in_rev-vdW-DF2": {"copies_by_their_bonds": {"C to 1 Al": 6, "C to 1 Al; C to 2 Al and 1 Ru; H to 1 Al (×2)": 3}, "bonds_to_the_slab_Å": {"C–Al": "2.12 to 2.44", "C–Ru": "2.35 to 2.36", "H–Al": "1.92 to 1.99"}, "to_the_nearest_other_copy_Å": "2.74 to 2.81", "mean_bader_charge_e": -0.71, "work_function_eV": 3.6, "largest_move_of_a_slab_atom_Å": 0.72, "structure_Å": "C 1.47 0.60 1.22; C 1.07 1.80 2.12; C 1.53 1.67 3.57; C -0.42 1.90 2.13; C 2.30 7.25 1.21; C 1.94 8.45 2.11; C 2.35 8.27 3.56; C 0.46 8.66 2.09; C 7.29 3.87 1.22; C 6.94 5.09 2.10; C 7.35 4.94 3.56; C 5.46 5.30 2.07; C -2.24 7.90 2.79; C -1.82 7.47 4.30; C -2.75 7.11 5.52; C -0.97 8.53 4.98; C 2.73 4.64 2.76; C 3.18 4.24 4.27; C 2.27 3.88 5.51; C 4.02 5.32 4.94; C 7.66 1.28 2.84; C 8.06 0.83 4.36; C 7.11 0.47 5.57; C 8.93 1.86 5.06; C 5.01 8.22 2.54; C 5.76 8.14 3.92; C 5.02 8.01 5.31; C 6.63 9.36 4.09; C -0.78 4.83 2.54; C -0.05 4.76 3.94; C -0.81 4.56 5.30; C 0.78 6.02 4.14; C 4.18 1.59 2.56; C 4.88 1.49 3.97; C 4.09 1.31 5.33; C 5.75 2.72 4.20"}}], "denser_layers": "The search stopped once further copies bound over 3.5 eV more weakly than a lone one on PET-MAD. Beyond 6 in the cell further copies bind over 3.5 eV more weakly than a lone one in rev-vdW-DF2, so those rows are forced packings. A real layer may saturate well before that.", "lower_structures": ["In rev-vdW-DF2, with 8 in the cell, a start in which two copies came within bonding distance ended 6.81 eV a cell lower, so that layer is at best metastable."], "whether_the_methods_agree_on_further_copies": {"margin_eV": 0.05, "on_each_member's_sign": {"agree": 9, "disagree": 0}, "on_each_pair's_order": {"agree": 31, "disagree": 2, "too_close_to_tell": 3}}, "run_times": ["a search for a fragment's layers with the learned potential PET-MAD (201 atoms): 7,344 s on 16 vCPUs (AMD EPYC).", "anneals by molecular dynamics, and relaxations with a learned potential, and not DFT, 9 runs (97 to 201 atoms): 41 to 151 s each on one shared H100.", "relaxations with a learned potential, and not DFT, 9 runs (97 to 201 atoms): 1 to 3 s each on one shared H100.", "rev-vdW-DF2 relaxation of a slab in our DFT code, 37 runs (84 to 201 atoms): 28 to 687 s each on 16 vCPUs (AMD EPYC).", "rev-vdW-DF2 single point on a slab in our DFT code, with a search for lower electronic states, 10 runs (84 to 188 atoms): 16 to 439 s each on 16 vCPUs (AMD EPYC).", "r²SCAN+rVV10 single point on a slab in our DFT code, with a search for lower electronic states, 9 runs (84 to 188 atoms): 105 to 289 s each on 16 vCPUs (AMD EPYC).", "optB88-vdW single point on a slab in our DFT code, with a search for lower electronic states, 9 runs (84 to 188 atoms): 30 to 87 s each on 16 vCPUs (AMD EPYC).", "RPBE single point on a slab in our DFT code, with a search for lower electronic states, 9 runs (84 to 188 atoms): 25 to 57 s each on 16 vCPUs (AMD EPYC).", "rev-vdW-DF2 single point on a slab in our DFT code, with a search for lower electronic states (201 atoms): 251 s on 32 vCPUs (AMD EPYC).", "r²SCAN+rVV10 single point on a slab in our DFT code, with a search for lower electronic states (201 atoms): 131 s on 32 vCPUs (AMD EPYC).", "optB88-vdW single point on a slab in our DFT code, with a search for lower electronic states (201 atoms): 40 s on 32 vCPUs (AMD EPYC).", "RPBE single point on a slab in our DFT code, with a search for lower electronic states (201 atoms): 38 s on 32 vCPUs (AMD EPYC)."]}